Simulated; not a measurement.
{"formula": "Ce2ThN3", "space_group": "P-3m1", "property": "band gap", "method": {"name": "HSE06, without phonons or spin–orbit coupling", "program": "dft", "known_error": "In our tests HSE06 left no gap in two magnets that are measured to have one of about 1 eV or more."}, "notes": ["The calculation keeps the crystal's symmetry, so it could miss a gap that needs orbitals or charges to order, or atoms to pair.", "The remaining notes are on the crystal's structure and ground state.", "r²SCAN leaves the 4f electron of trivalent Ce at the Fermi level, which can make an insulator a metal. A partly filled 4f shell has several states in r²SCAN, and a calculation can end in one that is up to 0.1 eV per atom above the lowest.", "r²SCAN can give a metal moments that are too large, or that the real one lacks, and can choose the wrong order."], "caution": "Some of these results are doubtful; see the notes after them.", "values": {"band_gap_eV": 0.0, "sizes_of_the_largest_moments_within_atomic_spheres_μB": {"Ce": 0.9}}, "structure": {"cell": {"a": 3.637, "c": 8.86}, "sites": [["Ce", "2d", "1/3", "2/3", 0.3373], ["Th", "1a", 0, 0, 0], ["N", "1b", 0, 0, 0.5], ["N", "2d", "1/3", "2/3", 0.8397]], "relaxed_in": "r²SCAN", "starting_structure": "a calculated one from the Alexandria database"}, "ground_state": {"method": "r²SCAN", "program": "dft", "energy_above_hull_meV_per_atom": 4, "band_gap_eV": 0.0, "band_gap_with_spin_orbit_eV": 0.0, "magnetic_order": "ferromagnetic", "kind_of_order_is_decided_in_this_method": false}, "notes_on_the_results": {"notes": ["Neither spin has a gap at the Fermi level in HSE06.", "HSE06's run for the gap ends with other moments than the ground state's: the net moment per formula unit goes from 1.65 to 1.96 μB.", "The remaining notes are on the crystal's structure and ground state.", "The magnetic order is undecided, since the lowest states are too close to rank with confidence."]}, "run_times": {"this_property": ["HSE06 single point with band energies, 2 runs (6 atoms, 144 k-points, bands at 7 k-points, spin-polarised): 2.4 to 3.7 min each on 16 vCPUs (Intel Xeon).", "PBEsol+U single point, 2 runs (6 atoms, 36 k-points, spin-polarised): 8 to 17 s each on 4 vCPUs (Intel Xeon).", "PBEsol+U search for the lowest filling of the orbitals (6 atoms, 36 k-points, spin-polarised, light settings): 11 s on 4 vCPUs (Intel Xeon).", "Together these used 99 vCPU-minutes."]}}